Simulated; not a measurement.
{"film": "amorphous In–Ga–Zn oxide (In:Ga:Zn = 4:1:1)", "defect": "one added H", "method": "Plane-wave PAW DFT in VASP 6.6.1, with the potentials In_d, Ga_d_GW, Zn, O and H, at 450 eV, in a periodic amorphous cell of about 72 metal atoms, made self-consistent at the one k-point (¼, ¼, ¼). Each run begins with a rough one in PBEsol, which in a charged cell gives a BRMIX warning, as it starts from neutral atoms. Every run is a single point at a structure that r²SCAN relaxed in our DFT code, in a cell that a learned potential had quenched. A defect's structure is a minimum from a search about one site. It needn't be the lowest there, nor its charge the stable one. The cell has one defect for about 100 O, and a uniform background cancels any charge. Its O are matched to the perfect film's by the least movement, which also names any vacant site, and a distance from the defect is from the nearest of that site and its H. r²SCAN and LAK are meta-GGAs, and HSE06 is a screened hybrid. A quadrupole coupling, as NMR sees it, is C_Q = eQV_zz/h, where V_zz is the largest principal value in size of the electric field gradient at the nucleus, with the atoms at rest and no spin. η is that tensor's asymmetry, from 0 to 1, and near 1 the sign of C_Q means little. Q is 2.85783 for ²H, −25.58 for ¹⁷O, 772 for ¹¹⁵In, 107 for ⁷¹Ga and 122 for ⁶⁷Zn, in mb (Pyykkö, Mol. Phys. 116, 1328, 2018), the last good to 8%. The cores are frozen, so their polarisation is left out. The atoms described are any H, any hydroxyl's O, the nearest metal to any H on metal and, where electrons are trapped, the nearby metal or pair of metals whose spheres gain most s electrons in r²SCAN. Beside an H, those must also match the metals that hold the electrons in our DFT code. If that leaves no O or no metal, the most changed one is added, which is that within 4 Å whose 1s level the defect moves most, up or down. In, Ga and Zn count as bonded to O within 2.65, 2.35 and 2.5 Å, and to H within 2.45, 2.2 and 2.25, and H to O within 1.3.", "film's_making": "The film is modelled by 7 cubic, periodic and stoichiometric cells of 174 atoms, with no surface and no hydrogen of their own. A learned potential cooled each from a melt, at 10 K/ps from 1,900 to 700 K, at no pressure. 1 more of this film's cells was dropped for beginning to crystallise. r²SCAN relaxed the cells to zero pressure, though a cube keeps a shear stress of about 1 GPa, and aged them: it put a vacancy (neutral, and +2) or a proton at each O, or a hydride beside each metal atom, relaxed, undid that and relaxed again, and kept any form that was over 0.04 eV lower with no O–O or metal–metal bond. A wider search can still find lower ones. A sputtered or ALD film isn't made so, and its structure may differ.", "known_errors": "Against PySCF's r²SCAN with all electrons in 11 small molecules, the gradients at In, Ga and Zn were on average 10 to 12% too small with the usual potentials, and 2 to 4% with semicore ones, which free the next s and p shells. With either they were about 4% too small at O, and 3% too large at H. In four cells of amorphous InGaZnO₄, semicore potentials raised In's by 10%, Ga's by 9% and Zn's by 4%. No value here is corrected for that. In five defects' cells with the usual potentials, a cutoff of 600 eV or four k-points moved an element's in r²SCAN by under 1% on average. No larger cell was tried, and no second code has repeated a film.", "lab_check": "Against seven measured couplings of Zn, Ga and O in crystalline oxides and hydroxides, r²SCAN's median miss was 20%, which misses our bar of 15%, LAK's 20% and HSE06's 18%. r²SCAN's were 20 to 26% too small at three Ga, 43% at the one Zn, and up to 17% too large at three O. With semicore potentials, which we tried afterwards, its median miss was 18%. We found none at In or H, or in a film.", "series": "Quadrupole couplings: added H atoms in amorphous In–Ga–Zn oxide (In:Ga:Zn = 4:1:1)", "cell": {"name": "cell 2, site 136", "atoms_with_no_defect": "In48 Ga12 Zn12 O102", "side_Å": 13.23, "film's_density_g/cm³": 6.37}, "charge": "−1", "hydrogen_is": "H on metal", "atoms_within_4_Å_of_the_defect_or_described_below,_by_their_numbers_in_this_cell,_xyz_in_Å": "H 174: 0.00 0.00 0.00; In 8: 0.30 -1.69 -0.68; In 2: 0.03 1.31 1.39; O 126: 1.83 -0.54 -1.70; O 113: -1.37 0.05 2.26; O 135: -1.35 0.74 -2.23; O 110: -1.08 -2.57 0.67; O 132: -1.02 2.72 0.12; O 96: 1.76 2.27 0.54; O 74: 1.73 -2.40 0.92; Zn 65: -2.51 -1.24 1.35; O 103: 1.48 0.27 2.84; In 35: 0.49 0.51 -3.19; Ga 54: -1.78 2.34 -1.47; In 32: 2.92 1.14 -1.15; O 136: -0.08 -1.58 -2.99; O 137: 1.50 2.13 -2.43; Zn 62: -0.11 -0.71 3.51; In 1: 3.00 -1.05 1.99; O 114: 1.19 -3.38 -1.62; O 118: -0.52 2.82 2.78; O 150: 3.98 -0.17 0.39", "about_this_form": ["This form came from a search for H on metal, which usually isn't the lowest at this charge: in r²SCAN a hydroxyl beside a metal–metal bond is often lower."], "nuclei": [{"nucleus": "²H of atom 174", "is": "an H on metal", "neighbours_(and_how_many_O_each_metal_has)": "In at 1.85 Å (5 O), In at 1.91 Å (5 O); nearest O at 2.56 and 2.64 Å", "C_Q_MHz": {"r²SCAN": 0.074, "LAK": 0.076, "HSE06": 0.076}, "η": {"r²SCAN": 0.05, "LAK": 0.05, "HSE06": 0.05}}, {"nucleus": "¹⁷O of atom 113", "is": "the most changed O within 4 Å", "neighbours_(and_how_many_O_each_metal_has)": "Zn at 1.93 Å (4 O), Zn at 1.95 Å (5 O), In at 2.08 Å (5 O)", "from_the_defect_Å": 2.64, "in_the_perfect_film": "Zn at 1.96 Å (4 O), In at 2.02 Å (5 O), In at 2.12 Å (6 O)", "moved_from_there_Å": 1.76, "in_the_perfect_film_in_r²SCAN": {"C_Q_MHz": 5.9, "η": 0.46}, "C_Q_MHz": {"r²SCAN": 3.69, "LAK": 3.53, "HSE06": 3.78}, "η": {"r²SCAN": 0.86, "LAK": 0.83, "HSE06": 0.88}}, {"nucleus": "¹¹⁵In of atom 8", "is": "the nearest metal to an H on metal", "neighbours": "O at 2.13, 2.14, 2.17, 2.27 and 2.34 Å; H at 1.85 Å; nearest metal In at 3.15 Å", "from_the_defect_Å": 1.84, "in_the_perfect_film": "O at 2.12, 2.13, 2.15, 2.16, 2.23 and 2.46 Å; nearest metal Zn at 3.09 Å", "moved_from_there_Å": 0.12, "in_the_perfect_film_in_r²SCAN": {"C_Q_MHz": 281, "η": 0.46}, "C_Q_MHz": {"r²SCAN": 291, "LAK": 289, "HSE06": 305}, "η": {"r²SCAN": 0.16, "LAK": 0.17, "HSE06": 0.15}}], "other_atoms_within_4_Å": {"columns": "the atom (and its neighbours), its distance from the defect in Å, C_Q in MHz in the perfect film in r²SCAN, the same here in r²SCAN, LAK and HSE06, and η here in r²SCAN", "rows": ["In 2 (5 O and 1 H, was 5 O) 1.91 -200 171 170 180 0.67", "O 126 (In4) 2.56 2.48 -2.52 -2.32 -2.65 0.69", "O 135 (In2Ga) 2.72 3.84 3.69 3.38 3.91 0.33", "O 110 (In3Zn) 2.87 1.50 -1.59 -1.48 -1.72 0.71", "O 132 (InGaZn2) 2.91 3.13 2.70 2.49 2.83 0.76", "O 96 (In3Zn) 2.93 3.04 3.23 3.05 3.41 0.81", "O 74 (In4) 3.10 -2.38 2.53 2.38 2.63 0.89", "Zn 65 (5 O, was 4 O) 3.11 46.8 33.5 34.5 33.8 0.35", "O 103 (In3Zn) 3.21 1.41 -1.91 -1.87 2.03 0.94", "In 35 (6 O) 3.27 -133 -116 -115 -122 0.46", "Ga 54 (4 O) 3.29 -12.9 -11.1 -11.1 -11.5 0.41", "In 32 (6 O) 3.34 261 288 286 303 0.99", "O 136 (In4) 3.38 -2.63 -2.34 2.17 -2.52 0.93", "O 137 (In3) 3.57 5.10 4.99 4.52 5.31 0.54", "Zn 62 (4 O, was 3 O) 3.58 56.8 -17.5 -17.6 -18.4 0.24", "In 1 (5 O, was 6 O) 3.75 314 196 196 205 0.92", "O 114 (In4) 3.94 -1.96 -1.93 -1.76 -2.02 0.36", "O 118 (In3) 4.00 4.82 3.81 3.53 4.05 0.71", "O 150 (In4) 4.00 -1.90 -1.93 -1.77 -2.07 0.39"]}, "run_times": ["r²SCAN ground state, with core levels and field gradients, in VASP, 2 runs (174 to 175 atoms): 907 to 924 s each on 16 vCPUs (AMD EPYC).", "LAK ground state, with core levels and field gradients, in VASP (175 atoms): 709 s on 16 vCPUs (Intel Xeon).", "HSE06 ground state, with core levels and field gradients, in VASP (175 atoms): 3,309 s on 16 vCPUs (AMD EPYC)."]}